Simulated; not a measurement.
{"formula": "HfZr2Ni3PdAs4", "space_group": "Pm", "property": "Seebeck coefficient against doping and temperature", "of": {"carriers": "electrons"}, "method": {"name": "Boltzmann equation at a constant relaxation time, on HSE06's bands with spin–orbit coupling, as our own script fitted them to its levels and r²SCAN's", "program": "The DFT code and BoltzTraP2 26.3.1", "known_error": "In our tests on five undoped semimetals at 300 K, it had the wrong sign in two, and missed the measured coefficients by 8 to 79 μV/K, while it gave another, Fe₂VAl, a false gap of about 1 eV. In later tests with the DFT code on ScAs and WSi₂, whose bands overlap by over 1 eV, it had the right signs, and missed their small coefficients by up to 7 μV/K. Our only test on a doped crystal whose bands overlap by over 0.1 eV in r²SCAN was Cu₃SbSe₄, which is really a semiconductor, and there it missed measured coefficients by up to 370 μV/K."}, "notes": ["BoltzTraP2 interpolated the bands from 663 k-points that symmetry leaves distinct, and misses further points near the edges by about 2 meV.", "Each mass is that of one parabolic band with as many electrons and the same conductivity or Seebeck coefficient. Those are of the electrons alone, and count the undoped crystal's own among them.", "The values without an axis are for grains of all orientations side by side. In so low a symmetry the axes are the conductivity's principal ones, which are found anew at each doping and temperature.", "While one sign of carrier conducts, the coefficient depends on how the relaxation time changes with energy, and not on its length. The second set of values has scattering in proportion to the density of states, which in doped crystals missed measurements by more, nearly always falling short, and sometimes had the wrong sign. Among undoped semimetals it had the measured sign in CoSi, NbP, NbAs, TaAs and ScAs, but on r²SCAN's bands not in Fe₂VAl.", "Doping only moves the Fermi level in the static crystal's bands, which is crude at 10²¹ per cm³. Phonon drag and polarons are left out, and whether the crystal can be so doped or so heated isn't calculated."], "caution": "Some of these results are doubtful; see the notes after them.", "structure": {"cell": {"a": 6.509, "b": 3.841, "c": 7.263, "beta": 91.3}, "sites": [["Hf", "1a", 0, 0, 0], ["Zr", "1b", 0.0581, 0.5, 0.6204], ["Zr", "1b", 0.5495, 0.5, 0.4758], ["Ni", "1a", 0.8912, 0, 0.3632], ["Ni", "1b", 0.1407, 0.5, 0.2496], ["Ni", "1b", 0.6791, 0.5, 0.8605], ["Pd", "1a", 0.3814, 0, 0.7516], ["As", "1a", 0.2647, 0, 0.4018], ["As", "1a", 0.7689, 0, 0.6799], ["As", "1b", 0.2925, 0.5, 0.9546], ["As", "1b", 0.7671, 0.5, 0.1777]], "relaxed_in": "r²SCAN", "starting_structure": "a calculated one from the Open Quantum Materials Database"}, "values": {"net_doping_per_cm3": [1e+18, 1e+19, 1e+20, 1e+21], "seebeck_coefficient_microvolt_per_K": {"300 K": [6, 5, 2, -17], "600 K": [4, 4, 0, -30], "900 K": [0, 0, -4, -33]}, "seebeck_coefficient_with_scattering_by_density_of_states_microvolt_per_K": {"300 K": [-3, -3, -9, 12], "600 K": [3, 3, 1, 15], "900 K": [10, 9, 9, 19]}, "seebeck_coefficient_by_axis_microvolt_per_K": {"best conducting": {"300 K": [23, 23, 20, -17], "600 K": [34, 33, 29, -35], "900 K": [38, 37, 34, -46]}, "second": {"300 K": [-11, -11, -14, -14], "600 K": [-23, -23, -25, -17], "900 K": [-34, -34, -36, -5]}, "third": {"300 K": [-3, -3, -6, -20], "600 K": [-12, -13, -16, -43], "900 K": [-26, -26, -30, -56]}}, "conductivity_over_relaxation_time_1e18_per_ohm_m_s": {"300 K": [29, 29, 28, 36], "600 K": [31, 31, 31, 36], "900 K": [33, 33, 33, 37]}, "conductivity_over_relaxation_time_by_axis_1e18_per_ohm_m_s": {"best conducting": {"300 K": [37, 37, 36, 49], "600 K": [41, 41, 39, 48], "900 K": [45, 45, 44, 47]}, "second": {"300 K": [33, 33, 33, 36], "600 K": [35, 35, 35, 38], "900 K": [36, 36, 37, 41]}, "third": {"300 K": [16, 16, 16, 21], "600 K": [17, 17, 17, 22], "900 K": [18, 18, 18, 23]}}, "undoped_seebeck_coefficient_microvolt_per_K": {"300 K": 6, "600 K": 4, "900 K": 0}, "undoped_seebeck_coefficient_with_scattering_by_density_of_states_microvolt_per_K": {"300 K": -3, "600 K": 3, "900 K": 10}, "undoped_seebeck_coefficient_by_axis_microvolt_per_K": {"best conducting": {"300 K": 24, "600 K": 34, "900 K": 38}, "second": {"300 K": -11, "600 K": -23, "900 K": -34}, "third": {"300 K": -3, "600 K": -12, "900 K": -26}}, "undoped_conductivity_over_relaxation_time_1e18_per_ohm_m_s": {"300 K": 29, "600 K": 31, "900 K": 33}, "undoped_conductivity_over_relaxation_time_by_axis_1e18_per_ohm_m_s": {"best conducting": {"300 K": 37, "600 K": 41, "900 K": 45}, "second": {"300 K": 33, "600 K": 35, "900 K": 36}, "third": {"300 K": 16, "600 K": 17, "900 K": 18}}, "undoped_carriers_of_each_sign_per_cm3": {"300 K": 3.6e+20, "600 K": 4.1e+20, "900 K": 5.1e+20}, "fermi_level_above_the_conduction_band_bottom_eV": {"300 K": [0.21, 0.21, 0.23, 0.38], "600 K": [0.21, 0.21, 0.23, 0.36], "900 K": [0.21, 0.21, 0.22, 0.34]}, "conductivity_mass_in_electron_masses": {"300 K": [0.81, 0.82, 0.84, 1.0], "600 K": [0.86, 0.86, 0.88, 1.1], "900 K": [0.98, 0.98, 1.0, 1.2]}, "seebeck_mass_in_electron_masses": {"300 K": [0.81, 0.82, 0.85, 1.1], "600 K": [0.88, 0.88, 0.9, 1.1], "900 K": [0.98, 0.98, 1.0, 1.2]}, "highest_power_factor_over_relaxation_time_1e10_W_per_m_K2_s": {"300 K": 0.98, "600 K": 3.3, "900 K": 3.9}, "doping_at_that_power_factor_per_cm3": {"300 K": 1e+21, "600 K": 1e+21, "900 K": 1e+21}, "seebeck_coefficient_at_that_power_factor_microvolt_per_K": {"300 K": -17, "600 K": -30, "900 K": -33}, "overlap_of_these_bands_eV": 0.52}, "ground_state": {"method": "r²SCAN", "program": "dft", "energy_above_hull_meV_per_atom": 36, "magnetic_order": "none"}, "notes_on_the_results": {"notes": ["The bands are r²SCAN's, corrected by a fit to HSE06's own levels at 54 k-points. Near the edges the fit misses a point that is left out of it by about 11 meV, on average.", "The bands have an overlap of 0.52 eV, against an overlap of 0.36 eV in r²SCAN with spin–orbit coupling. A narrow gap or an overlap can change much with the method, and these results with it. HSE06 was made self-consistent on a thin k-mesh, which can widen a narrow gap by about 0.05 eV.", "Within 0.3 eV of their bottom, the conduction bands have minima at a point near k = (0.03, 0, 0.4) (one valley, in one spin–orbit branch). Here k is in the reciprocal axes of the conventional cell. Valleys with a barrier of under 15 meV between them count as one. Where the coupling parts the spins, a valley that is named for a point may lie beside it.", "If the real crystal has a gap, even HSE06 may leave it too narrow or closed, since the structure was relaxed without one, which can move the bonds that set it.", "The undoped crystal's own electrons and holes change the coefficient by 10 μV/K or more up to 10²¹ per cm³ at 300 K, up to 10²¹ at 600 K and up to 10²¹ at 900 K, and the second set's often at heavier doping and lower temperature too. Those values, of which some even have their sign reversed, hang on the overlap, and on giving electrons and holes the same relaxation time.", "The undoped values hang on the overlap, and the coefficient above all on the assumption that electrons and holes have the same relaxation time. At 300 K the two sets disagree even in its sign, so the bands alone don't settle it.", "The highest power factor is sought among the dopings of 10¹⁷ to 10²¹ per cm³ that give the coefficient the carriers' own sign, and leave the Fermi level within 0.5 eV of the overlap. At 300, 600 and 900 K it is still rising at one of those limits. At 300, 600 and 900 K its coefficient is under 100 μV/K in size, so the carriers' own conduction of heat would leave a poor thermoelectric."]}, "run_times": {"this_property": ["r²SCAN+SOC single point with band energies, 14 runs (11 atoms, 288 k-points): from 80 s (bands at 27 k-points) to 3.1 min (bands at 65 k-points) on 16 vCPUs, summing to 31 min.", "Gaussian-process model of a hybrid's correction to the bands, 4 runs: 2 to 6 s each on 4 vCPUs (AMD EPYC), summing to 15 s.", "HSE06+SOC single point with band energies, 6 runs (11 atoms, 30 k-points, light settings): from 2.0 min (bands at 6 k-points) to 4.4 min (bands at 9 k-points) on 32 vCPUs (Intel Xeon), summing to 18 min.", "BoltzTraP2, band interpolation and Boltzmann transport (11 atoms, 20 bands, 663 irreducible k-points): 43 s on 4 vCPUs (AMD EPYC).", "BoltzTraP2, band interpolation and search for valleys (11 atoms, 20 bands, 663 irreducible k-points): 30 s on 4 vCPUs (AMD EPYC).", "Together these used 18 vCPU-hours."]}}